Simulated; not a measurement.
{"formula": "ThGeSe", "space_group": "I4/mmm", "property": "surface energy and work function", "of": {"face": "(1 0 1)", "termination": "half a plane of Ge, with Se at 0.75 Å beneath it as cut"}, "method": {"name": "r²SCAN on a slab", "program": "dft", "known_error": "In our r²SCAN tests, work functions were 0.2 eV too low on average and up to 0.7 (37 faces of 16 crystals), and five elements' mean surface energies within 21% of measurement; compounds' are untested."}, "notes": ["The surface stress is rough: in our test on one face of a metal, it went from 0.8 to 1.9 N/m with the mesh and the thickness.", "The cut leaves half of one plane on each side, and a face that ends in a whole plane can have very different values.", "The cut breaks 10.9 Th–Se (3.04 Å), 5.4 Ge–Ge (2.87 Å) and 5.4 Th–Ge (3.09 Å) bonds per nm², for the two new faces together.", "The slab is bare and stoichiometric. A learned potential (PET-OMat) chose its cut and starting positions, from which r²SCAN relaxed it. A reconstruction may have been missed, and no other thickness was tried.", "The values leave out spin–orbit coupling."], "structure": {"cell": {"a": 4.064, "c": 17.623}, "sites": [["Th", "4e", 0, 0, 0.1323], ["Ge", "4c", 0, 0.5, 0], ["Se", "4e", 0, 0, 0.3117]], "relaxed_in": "r²SCAN", "starting_structure": "a calculated one from the Materials Project", "slab": {"atoms": 48, "thickness_A": 15.8, "surface_cell": {"a": 8.13, "b": 9.27, "gamma": 102.7}}}, "values": {"surface_energy_J_per_m2": 1.07, "work_function_eV": 4.36, "tensile_surface_stress_averaged_over_directions_N_per_m": 1.5, "outer_atoms_move_out_from_slab_middle_A": {"Ge": -0.1}}, "ground_state": {"method": "r²SCAN", "program": "dft", "energy_above_hull_meV_per_atom": 0, "magnetic_order": "none"}, "notes_on_the_results": {"notes": ["Another cut of this face gives 1.13 J/m², as the mean of its two sides."]}, "run_times": {"this_property": ["The learned potential PET-OMat, first guess at the structure, which DFT may not use (6 atoms): 10 s on 4 vCPUs (Intel Xeon).", "The learned potential PET-OMat, screening and relaxations of candidate slabs, 3 runs (at most 112 atoms): from 37 s (1 face) to 2.1 min (12 faces) on 16 vCPUs, summing to 3.5 min.", "r²SCAN relaxation in a fixed cell (12 atoms, 81 k-points, cell with vacuum, 4 steps): 21 s on 4 vCPUs (Intel Xeon 6975P-C).", "r²SCAN relaxation in a fixed cell, 4 runs (cell with vacuum): from 74 s (24 atoms, 36 k-points, 6 steps) to 2.0 min (60 atoms, 18 k-points, 6 steps) on 16 vCPUs (AMD EPYC), summing to 6.2 min.", "r²SCAN single point, 5 runs: from 54 s (6 atoms, 1,568 k-points) to 2.6 min (12 atoms, 714 k-points) on 4 vCPUs, summing to 10 min.", "r²SCAN single point, 5 runs: from 55 s (24 atoms, 84 k-points, cell with vacuum) to 1.8 min (60 atoms, 42 k-points, cell with vacuum) on 16 vCPUs, summing to 6.2 min.", "Together these used 5.0 vCPU-hours.", "These runs were for 5 cuts of its faces together."]}}